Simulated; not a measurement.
{"formula": "Li6HfZr2N6", "space_group": "P-31m", "property": "Bader charges", "method": {"name": "r²SCAN, with Bader's analysis of the density", "program": "our DFT code", "known_error": "In our tests on over 100 crystals, our DFT code's and VASP's mean charges of an element differed by 0.01 e in the median, and by about 0.3 e at most, in perchlorates, where our DFT code's match a calculation with all the electrons."}, "notes": ["A Bader charge is not an oxidation state: in a salt it's usually smaller, and in an alloy it also counts how the atoms share the space.", "Our own script averages the atoms' charges, and gives any maximum of the density on a bond between two like atoms of a non-metal or metalloid to those atoms.", "The values leave out spin–orbit coupling.", "The remaining notes are on the crystal's structure and ground state.", "The gap in r²SCAN is typically 20 to 30% too narrow, by our tests."], "values": {"mean_charges_e": {"Li": 0.85, "Hf": 2.35, "Zr": 2.31, "N": -2.01}, "mean_basin_volumes_Å3": {"Li": 2.9, "Hf": 10.6, "Zr": 10.7, "N": 16.8}}, "structure": {"cell": {"a": 5.659, "c": 5.426}, "sites": [["Li", "6k", 0.3331, 0, 0.384], ["Hf", "1a", 0, 0, 0], ["Zr", "2c", "1/3", "2/3", 0], ["N", "6k", 0.3312, 0, 0.7774]], "relaxed_in": "r²SCAN", "starting_structure": "a calculated one, made by putting other elements into a structure from the Materials Project or the Crystallography Open Database and relaxing it with the learned potential PET-OMat"}, "ground_state": {"method": "r²SCAN", "program": "our DFT code", "energy_above_hull_meV_per_atom": 1, "magnetic_order": "none"}, "run_times": {"this_property": ["Our DFT code, r²SCAN single point with Bader charges (15 atoms, 7×7×7 k-mesh): 26 s on 4 vCPUs (Intel Xeon)."]}}